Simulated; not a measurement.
{"step": "Mo(CO)(NO)* → Mo(NO)* + CO*", "face": "Mo(321)", "about": "Part of a network of reactions for the thermal atomic layer deposition of Mo on itself. The slab was cut from the crystal at rev-vdW-DF2's lattice (a = 3.149 Å), and is 8.2 Å thick, with its lowest 45% of atoms held. It has narrow (110) terraces, between close-packed steps. In rev-vdW-DF2's tests of this slab with Cl, CO and an adatom, a finer k-mesh than the energies' moved an energy of adsorption by up to 0.02 eV (0.9%), a wider cell (where the site was the same) by 0.010 eV (0.5%), and more held layers by 0.007 eV (0.4%), where the percentages are of those energies' mean size.", "method": "Plane-wave PAW DFT in our DFT code. rev-vdW-DF2 made the structures and vibrations, from starts that learned potentials proposed, and r²SCAN+rVV10, optB88-vdW and RPBE are single points on those structures. optB88-vdW is close kin to rev-vdW-DF2, so their agreement shows little, and RPBE has no dispersion, so it binds large fragments too weakly. A star marks what is adsorbed. Each fragment is alone in its cell on a clean face, where a film that grows is crowded and rough. Energies are electronic, with no zero-point energy unless they say so. The slab is Mo66, with its lowest 30 atoms held, in a cell of 1.11 nm² by 22.5 Å, with a dipole correction. Its k-mesh is 2×2 shifted for structures and 3×3 for energies, which are extrapolated from a Gaussian smearing of 0.2 eV. Each energy had a search for lower electronic states. rev-vdW-DF2's also tested for a magnet, and the other methods have spin only where it found one. Wavenumbers are with the slab held still, so by the reduced mass the stretch of a bond to one of its atoms is too low, by up to about half where that atom is much the lighter. Reactants and products are each at their lowest found, and apart, from runs that aren't among those timed here. Atoms count as bonded within 1.22 times the sum of their covalent radii plus 0.1 Å, and hollows of different stacking aren't told apart.", "search": "The learned potential PET-MAD began 18 scans and 40 guesses with the bonds half made, and refined the lowest, which it also tried at 24 other places. Another learned potential climbed from 32 copies of the lowest tops. DFT tried 4 of the lowest paths, and a lower one may exist. Moves between sites and conformers are taken to be faster than the step. One calculator jumped between all these structures, which is the likely cause of any warning on its trajectory's energy.", "known_errors": ["Against 15 barriers of small molecules on Ru, Rh, Ir and NiAl, derived from measurements (three are those of functionals that match molecular beams, one of them RPBE), the mean absolute error was 0.41 eV (46% of the mean size) in rev-vdW-DF2, 0.50 (55%) in r²SCAN+rVV10, 0.35 (39%) in optB88-vdW and 0.16 (18%) in RPBE. On average rev-vdW-DF2 put the 7 from the gas 0.56 eV (77%) too low, the 5 splittings on the surface 0.29 eV (31%) too low and the 3 recombinations 0.28 eV (22%) too high. In rev-vdW-DF2, 29 differences between them of over 0.2 eV (0.87 on average) were 58% off, and 86% had the right sign. So rev-vdW-DF2 missed our pass mark (0.2 eV and 25%, with differences under 50% off and 85% right in sign). RPBE met it. Trends between faces are barely tested. No measured case had a halogen, a precursor or a large ligand, or was on Mo or a silicide.", "In all 26 whole reactions that were checked against tabulated enthalpies (of metal halides, carbonyls and RuO₄), all four methods put the way from the gaseous precursor to the film too far uphill, by a mean 1.6 to 1.9 eV a molecule (47% to 57% of the mean size). Their spread doesn't show this error, and how it's shared among the steps is unknown.", "A random 162 steps were searched again on PET-MAD alone, about three times as hard and from another seed. In rev-vdW-DF2 its top was over 0.1 eV lower (about 14% of a typical barrier) in 24, and that much higher in 11. Only 10 of the lower ones were converged saddles that lead to the products, and those were at most 0.5 eV lower.", "As a test of the program alone, VASP made r²SCAN+rVV10 single points on the same structures for 1099 steps of smaller fragments without spin. Its barriers differed from our DFT code's by a mean 0.004 eV (0.6% of their mean size), and by at most 0.03."], "outcome": "The top is a saddle that was converged on DFT's forces, with a negative curvature along its mode. DFT relaxations from its two sides gave the structures before and after it. Those could stop at 0.05 eV/Å, so either may be a shelf and no true minimum.", "top_above_the_reactants_eV": {"rev-vdW-DF2": 0.78, "r²SCAN+rVV10": 0.85, "optB88-vdW": 0.79, "RPBE": 0.98, "range": "0.20 eV, 24% of their mean size (0.07 eV without RPBE)"}, "reaction_energy_eV": {"rev-vdW-DF2": 0.36, "r²SCAN+rVV10": 0.46, "optB88-vdW": 0.37, "RPBE": 0.53, "range": "0.17 eV, 40% of their mean size (0.10 eV without RPBE)", "signs": "agree"}, "rates": {"about": "By transition-state theory, at kT/h over the highest in free energy of the top and the two sides, with no tunnelling, diffusion or count of equivalent paths. Where two fragments meet, a constant is per site, and is to be multiplied by both coverages. The adsorbate's atoms vibrate harmonically on a rigid slab, with imaginary modes and those under 50 cm⁻¹ raised to that, which understates the entropy of what is loosely bound.", "°C": [200, 300, 400], "forward": {"rev-vdW-DF2_zero_point_change_to_the_top_eV": -0.02, "rev-vdW-DF2_prefactor_over_the_top_at_300_°C_per_s": "8.5e+12", "log10_rate_constant_per_s": {"rev-vdW-DF2": [4.8, 6.3, 7.3], "r²SCAN+rVV10": [4.1, 5.7, 6.8], "optB88-vdW": [4.7, 6.2, 7.2], "RPBE": [2.7, 4.5, 5.8], "range": [2.1, 1.8, 1.5], "range_without_RPBE": [0.7, 0.6, 0.5]}}, "backward": {"rev-vdW-DF2_zero_point_change_to_the_top_eV": 0.01, "rev-vdW-DF2_prefactor_over_the_top_at_300_°C_per_s": "2.7e+12", "log10_rate_constant_per_s": {"rev-vdW-DF2": [7.9, 8.7, 9.2], "r²SCAN+rVV10": [8.2, 8.9, 9.4], "optB88-vdW": [7.8, 8.6, 9.2], "RPBE": [7.5, 8.4, 9.0], "range": [0.7, 0.5, 0.4], "range_without_RPBE": [0.4, 0.3, 0.2]}}}, "in_rev-vdW-DF2": {"apart": {"Mo(CO)(NO)*": "Mo to 6 Mo; C to 3 Mo; O to 2 Mo; N to 2 Mo; O to 1 Mo", "Mo(NO)*": "Mo to 6 Mo; N to 3 Mo; O to 1 Mo", "CO*": "C to 4 Mo; O to 1 Mo"}, "along_the_path": {"before": {"eV_against_the_top_on_the_structures_mesh": -0.65, "parting_Mo1–C2_Å": 2.13, "bonded": "Mo to 6 Mo; C to 4 Mo; O to 3 Mo; N to 1 Mo; O to 1 Mo"}, "top": {"eV_against_the_top_on_the_structures_mesh": 0.0, "parting_Mo1–C2_Å": 3.1, "bonded": "Mo to 6 Mo; C to 3 Mo; O to 3 Mo; N to 1 Mo; O to 1 Mo"}, "after": {"eV_against_the_top_on_the_structures_mesh": -0.03, "parting_Mo1–C2_Å": 3.37, "bonded": "Mo to 6 Mo; C to 3 Mo; O to 3 Mo; N to 1 Mo; O to 1 Mo"}}, "at_the_top": {"bonds_to_the_slab_Å": {"Mo1–Mo(s)": [2.57, 2.59, 2.67, 3.0, 3.03, 3.05], "C2–Mo(s)": [2.01, 2.19, 2.45], "O3–Mo(s)": [2.25, 2.35, 2.4], "N4–Mo(s)": [2.02], "O5–Mo(s)": [2.04]}, "own_bonds_Å": {"C2–O3": 1.35, "Mo1–N4": 1.96, "N4–O5": 1.34}, "bader_charge_e": -2.1, "bader_charges_e": {"Mo1": 0.42, "C2": -0.2, "O3": -1.13, "N4": -0.56, "O5": -0.63}, "work_function_eV": {"clean": 4.45, "with_it": 4.62}, "d_band_centre_of_the_bonded_atoms_when_clean_eV": -0.19, "largest_move_of_a_slab_atom_Å": 0.23, "wavenumbers_cm-1": "147i 96 120 141 181 247 280 294 339 378 412 453 478 986 1000", "structure_Å": "Mo1 0.00 0.00 0.84; C2 -1.86 2.43 0.36; O3 -2.91 1.71 0.82; N4 0.31 -1.85 1.41; O5 1.13 -2.85 1.78; Mo(s) 1.06 -1.55 -1.50; Mo(s) -0.99 0.28 -1.52; Mo(s) -0.11 2.70 -0.59; Mo(s) 1.93 0.87 -0.66; Mo(s) -1.09 -2.30 0.03; Mo(s) -2.90 -0.39 0.03; Mo(s) -2.99 2.23 -1.51; Mo(s) -2.02 4.65 -0.66; Mo(s) -5.10 1.50 0.00; Mo(s) 1.09 -4.12 0.17"}}, "notes_on_the_results": {"doubts": ["Mo(NO)* has a ligand that touches its Mo only by another atom than the usual N, which is 3.20 Å away."]}, "run_times": ["a search for a fragment's poses with the learned potential PET-MAD (71 atoms): 977 s on 16 vCPUs (Intel Xeon).", "a search for a step's saddles with the learned potential PET-MAD (71 atoms): 1,332 s on 16 vCPUs (AMD EPYC).", "rev-vdW-DF2 search for a saddle and its ends in our DFT code, with the learned potential PET-MAD choosing the steps, 2 runs (71 atoms): 1,167 to 5,407 s each on 16 vCPUs (Intel Xeon).", "rev-vdW-DF2 relaxation of a slab in our DFT code (66 atoms): 29 s on 16 vCPUs (AMD EPYC).", "rev-vdW-DF2 single point on a slab in our DFT code, with a search for lower electronic states, 3 runs (66 to 71 atoms): 15 to 403 s each on 16 vCPUs (AMD EPYC).", "r²SCAN+rVV10 single point on a slab in our DFT code, with a search for lower electronic states, 2 runs (66 to 71 atoms): 109 to 158 s each on 16 vCPUs (AMD EPYC, Intel Xeon).", "optB88-vdW single point on a slab in our DFT code, with a search for lower electronic states, 2 runs (66 to 71 atoms): 31 to 192 s each on 16 vCPUs (AMD EPYC, Intel Xeon).", "RPBE single point on a slab in our DFT code, with a search for lower electronic states, 2 runs (66 to 71 atoms): 29 to 46 s each on 16 vCPUs (AMD EPYC).", "searches for saddles and their ends with a learned potential, and not DFT (71 atoms): 39 s on one shared H100.", "rev-vdW-DF2 force constants of an adsorbate by finite differences in our DFT code (71 atoms): 819 s on 16 vCPUs (Intel Xeon)."]}